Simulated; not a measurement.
{"formula": "BaLa2O4", "space_group": "Pnma", "property": "electric field gradients and quadrupole couplings", "method": {"name": "r²SCAN", "program": "dft", "known_error": "In our tests on 74 crystals, 83 quadrupole couplings of various elements lay typically 10% from the measured ones, and within 25% four times in five, though small ones can be far off."}, "notes": ["The gradients are for atoms at rest. Vzz is the tensor's principal value of largest size. A coupling is the size of eQVzz/h, for the isotope's tabulated quadrupole moment Q (Stone, IAEA, INDC(NDS)-0833, 2021). A site's number counts its element's sites in the structure's order.", "The remaining notes are on the crystal's structure and ground state.", "The gap in r²SCAN is typically 20 to 30% too narrow, by our tests."], "caution": "Some of these results are doubtful; see the notes after them.", "structure": {"cell": {"a": 10.715, "b": 3.703, "c": 12.652}, "sites": [["Ba", "4c", 0.2508, 0.25, 0.1456], ["La", "4c", 0.0733, 0.25, 0.8851], ["La", "4c", 0.0844, 0.25, 0.3886], ["O", "4c", 0.0685, 0.25, 0.5777], ["O", "4c", 0.2853, 0.25, 0.8219], ["O", "4c", 0.3726, 0.25, 0.5163], ["O", "4c", 0.4913, 0.25, 0.2837]], "relaxed_in": "r²SCAN", "starting_structure": "a calculated one from the Materials Project"}, "values": {"sites": {"Ba": {"Vzz_1e21_V_per_m2": 5.46, "asymmetry": 0.37, "isotope": "137Ba", "quadrupole_coupling_size_MHz": 31.1, "highest_NQR_line_MHz": 15.9}, "La1": {"Vzz_1e21_V_per_m2": 9.83, "asymmetry": 0.85, "Vzz_axis": "at 52° to its shortest bond (to O)", "isotope": "139La", "quadrupole_coupling_size_MHz": 49.0, "highest_NQR_line_MHz": 9.68}, "La2": {"Vzz_1e21_V_per_m2": 14.7, "asymmetry": 0.49, "Vzz_axis": "at 50° to its shortest bond (to O)", "isotope": "139La", "quadrupole_coupling_size_MHz": 73.0, "highest_NQR_line_MHz": 15.3}, "O1": {"Vzz_1e21_V_per_m2": -1.35, "asymmetry": 0.33, "isotope": "17O", "quadrupole_coupling_size_MHz": 0.835, "highest_NQR_line_MHz": 0.245}, "O2": {"Vzz_1e21_V_per_m2": -1.82, "asymmetry": 0.92, "isotope": "17O", "quadrupole_coupling_size_MHz": 1.13, "highest_NQR_line_MHz": 0.302}, "O3": {"Vzz_1e21_V_per_m2": -0.51, "asymmetry": 0.73, "isotope": "17O", "quadrupole_coupling_size_MHz": 0.316, "highest_NQR_line_MHz": 0.087}, "O4": {"Vzz_1e21_V_per_m2": 3.03, "asymmetry": 0.38, "isotope": "17O", "quadrupole_coupling_size_MHz": 1.88, "highest_NQR_line_MHz": 0.548}}}, "ground_state": {"method": "r²SCAN", "program": "dft", "energy_above_hull_meV_per_atom": 0, "magnetic_order": "none"}, "notes_on_the_results": {"notes": ["Where the asymmetry is near 1, Vzz's sign and axis say little.", "The remaining notes are on the crystal's structure and ground state.", "Learned potentials relaxed some other structures of this formula and put them higher, and DFT didn't calculate them, so one may still be lower."]}, "run_times": {"this_property": ["r²SCAN single point with electric field gradients (28 atoms, 84 k-points): 15 s on 16 vCPUs (Intel Xeon)."]}}